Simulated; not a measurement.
{"material": "amorphous Hf₀.₉Sr₀.₁O₁.₆₃N₀.₁₈ on 4H-SiC", "family": "amorphous insulators on GaN and silicon carbide", "design": {"channel": "4H-SiC", "host": "Hf", "guest": "Sr", "share": 0.1, "nitrogen": 0.1}, "what": "one cell of amorphous Hf₀.₉Sr₀.₁O₁.₆₃N₀.₁₈", "formula": "Hf32Sr4N6O59", "method": "Quenched from the melt with the learned potential PET-MAD, which also gave the vibrations, and relaxed with its cell in r²SCAN (our DFT code). The gap with vibrations is from one snapshot, so its difference from the gap at rest is noisy. A gap is at Γ. It passes over one filled level for every 20 anions, and up to as many empty ones that are spread over fewer than ten atoms. The optical permittivity is from r²SCAN in VASP.", "check_against_measurements": {"summary": "Barriers for holes were compared with 18 photoemission values from three groups, mostly of simple oxides on GaN. A change of insulator within one group's values was 0.63 eV off, against 1.03 eV for predicting no change, but among the metal oxides alone it was hardly better than predicting no change. Barriers for electrons failed the same check (1.6 eV off, no better than no change), and oxynitrides, the interface's own dipole and the other properties are unchecked.", "properties": {"barrier for holes": {"bar": "missed, with an error in a change of 0.63 eV, where 0.5 was allowed and predicting no change gives 1.03", "least_change_taken_as_resolved": "0.65 eV"}}, "failed": {"barrier for electrons": "an error in a change of 1.63 eV, against a bar of 0.50 and 1.60 for predicting no change"}}, "known_limit": "Against 12 measured cases on GaN and SiC, ten of this method's conduction edges were within about 0.8 eV, as often high as low. MgO's was about 3 eV too low, and that of an oxide of Al and Ti 1.5 eV too high. So a change in the barrier for electrons between insulators was no better than predicting none.", "caveats": ["By our own rule, a cell is partly crystallised if its cations' strongest Bragg peak is over half a perfect crystal's. Glassy ones have 0.15 to 0.4 of it, and some lie between.", "The hybrid's gaps of these glasses can miss those of real films by about 2 eV either way. Silica's is 9.9 eV against a measured 8.9 (Afanas'ev and Stesmans, 2000), and MgO's barriers on GaN are 2.3 eV for holes and 0.1 for electrons, against a measured 1.2 and 2.8 (Supardan and colleagues, 2019)."], "quench_ps": 13.8, "partly_crystallised": false, "density_g_cm3": 8.534, "optical_permittivity_zz": 4.294, "gap_ev": {"r2scan": 3.969, "hse06": 4.868, "dielectric_dependent_pbe0": 5.47, "dielectric_dependent_pbe0_with_vibrations": 4.756}, "cations": {"Hf": {"anions_around": 6.375, "median_bond_angstrom": 2.109}, "Sr": {"anions_around": 6.0, "median_bond_angstrom": 2.549}}, "largest_force_left_ev_angstrom": 0.054, "structure_from_learned_potential": {"lattice_angstrom": [[11.171, 0.0, 0.0], [0.0, 11.171, 0.0], [0.0, 0.0, 11.171]], "sites_fractional": [["Hf", 0.3465, 0.17, 0.6723], ["Hf", 0.8335, 0.4761, 0.6065], ["Hf", 0.6239, 0.7147, 0.1382], ["O", 0.3744, 0.2348, 0.0146], ["Hf", 0.603, 0.2545, 0.6278], ["O", 0.94, 0.3427, 0.6764], ["O", 0.167, 0.8697, 0.457], ["Hf", 0.6966, 0.8971, 0.3442], ["O", 0.1015, 0.0862, 0.3132], ["O", 0.6353, 0.2185, 0.4401], ["O", 0.3343, 0.119, 0.24], ["Hf", 0.5202, 0.6362, 0.4129], ["O", 0.0238, 0.6535, 0.0732], ["O", 0.787, 0.4342, 0.4427], ["N", 0.0727, 0.0674, 0.0464], ["Hf", 0.8436, 0.2235, 0.7907], ["O", 0.1756, 0.4693, 0.6059], ["Hf", 0.6911, 0.4678, 0.893], ["Hf", 0.921, 0.7863, 0.1332], ["Hf", 0.7908, 0.2442, 0.3526], ["O", 0.7159, 0.3918, 0.7177], ["Sr", 0.7472, 0.7633, 0.8024], ["O", 0.7172, 0.3726, 0.2344], ["O", 0.5027, 0.8113, 0.0397], ["O", 0.9154, 0.848, 0.9606], ["O", 0.8847, 0.0308, 0.7493], ["O", 0.8433, 0.1775, 0.1867], ["Sr", 0.3416, 0.4535, 0.9036], ["Hf", 0.5148, 0.189, 0.9038], ["O", 0.3214, 0.6294, 0.7558], ["Sr", 0.1639, 0.5384, 0.3897], ["Hf", 0.5516, 0.4252, 0.1507], ["Hf", 0.8607, 0.7138, 0.4885], ["O", 0.9478, 0.8615, 0.5527], ["O", 0.5308, 0.0933, 0.6554], ["N", 0.1006, 0.4989, 0.8429], ["Hf", 0.0078, 0.9422, 0.3827], ["Hf", 0.3365, 0.8346, 0.4026], ["O", 0.7545, 0.6405, 0.6179], ["Hf", 0.4801, 0.6472, 0.6807], ["O", 0.0271, 0.0634, 0.5316], ["N", 0.7431, 0.8798, 0.1451], ["Hf", 0.1887, 0.0041, 0.175], ["O", 0.8372, 0.0504, 0.3871], ["O", 0.7811, 0.1909, 0.6082], ["O", 0.4233, 0.2382, 0.5208], ["O", 0.5634, 0.5772, 0.2473], ["Hf", 0.1358, 0.9452, 0.6367], ["Hf", 0.221, 0.1503, 0.9411], ["O", 0.6054, 0.0514, 0.2549], ["O", 0.9767, 0.6032, 0.606], ["N", 0.1488, 0.2905, 0.0631], ["O", 0.4711, 0.2993, 0.7513], ["O", 0.4471, 0.9862, 0.431], ["Hf", 0.975, 0.5167, 0.977], ["O", 0.1817, 0.221, 0.5975], ["O", 0.8425, 0.1087, 0.965], ["Hf", 0.9713, 0.2404, 0.0546], ["Hf", 0.7311, 0.0551, 0.103], ["O", 0.3087, 0.9956, 0.0351], ["O", 0.5704, 0.0597, 0.0231], ["O", 0.586, 0.345, 0.9858], ["O", 0.1438, 0.0114, 0.8113], ["N", 0.6968, 0.9135, 0.5371], ["O", 0.3134, 0.8787, 0.2297], ["O", 0.9503, 0.6041, 0.3697], ["O", 0.5829, 0.577, 0.8056], ["Hf", 0.1098, 0.2202, 0.4308], ["O", 0.2096, 0.3329, 0.3354], ["Hf", 0.4622, 0.9494, 0.1437], ["Hf", 0.844, 0.5047, 0.2639], ["O", 0.6208, 0.5654, 0.0333], ["Hf", 0.5263, 0.9236, 0.5971], ["N", 0.4569, 0.765, 0.5304], ["Hf", 0.2959, 0.3022, 0.1731], ["O", 0.6964, 0.7101, 0.3934], ["O", 0.2519, 0.2727, 0.8062], ["O", 0.8332, 0.5834, 0.8909], ["Hf", 0.1363, 0.613, 0.7075], ["O", 0.0235, 0.212, 0.8589], ["O", 0.4758, 0.3006, 0.2558], ["Hf", 0.1107, 0.3451, 0.725], ["O", 0.5372, 0.8206, 0.2733], ["O", 0.308, 0.987, 0.6309], ["O", 0.9468, 0.4219, 0.1421], ["O", 0.8739, 0.8284, 0.3333], ["O", 0.5145, 0.5268, 0.5486], ["O", 0.8004, 0.645, 0.1636], ["O", 0.1365, 0.7922, 0.7208], ["Hf", 0.4761, 0.1594, 0.368], ["O", 0.061, 0.8754, 0.2162], ["O", 0.3797, 0.0866, 0.8363], ["Hf", 0.9841, 0.9998, 0.9033], ["O", 0.6703, 0.1888, 0.8117], ["O", 0.9572, 0.2927, 0.3983], ["O", 0.533, 0.8194, 0.7484], ["Sr", 0.3415, 0.8663, 0.8575], ["O", 0.3407, 0.6581, 0.3611], ["O", 0.3739, 0.4561, 0.1174], ["Hf", 0.836, 0.0242, 0.5746], ["O", 0.8561, 0.3529, 0.9349]]}, "structure_after_r2scan": {"lattice_angstrom": [[11.022, 0.29, -0.014], [0.29, 11.001, 0.068], [-0.014, 0.068, 11.387]], "sites_fractional": [["Hf", 0.3424, 0.1705, 0.6688], ["Hf", 0.8162, 0.4927, 0.6261], ["Hf", 0.6301, 0.7152, 0.1488], ["O", 0.3599, 0.2474, 0.0002], ["Hf", 0.5961, 0.2653, 0.629], ["O", 0.9318, 0.3445, 0.6773], ["O", 0.1785, 0.8518, 0.4695], ["Hf", 0.7026, 0.9051, 0.3448], ["O", 0.1159, 0.078, 0.3267], ["O", 0.6382, 0.2347, 0.4445], ["O", 0.3658, 0.1204, 0.2284], ["Hf", 0.5404, 0.626, 0.4246], ["O", 0.0261, 0.6439, 0.0658], ["O", 0.8002, 0.5007, 0.4551], ["N", 0.0652, 0.0357, 0.0221], ["Hf", 0.8406, 0.2182, 0.7912], ["O", 0.174, 0.4894, 0.6179], ["Hf", 0.6775, 0.4643, 0.8989], ["Hf", 0.9252, 0.776, 0.1418], ["Hf", 0.7739, 0.218, 0.325], ["O", 0.7018, 0.3934, 0.7235], ["Sr", 0.7607, 0.7786, 0.7911], ["O", 0.7235, 0.3782, 0.2428], ["O", 0.506, 0.8125, 0.0452], ["O", 0.8998, 0.8331, 0.9666], ["O", 0.8963, 0.024, 0.7417], ["O", 0.8462, 0.1605, 0.1672], ["Sr", 0.345, 0.4587, 0.895], ["Hf", 0.5096, 0.1908, 0.9031], ["O", 0.3079, 0.6645, 0.742], ["Sr", 0.2003, 0.533, 0.4066], ["Hf", 0.5465, 0.4344, 0.1536], ["Hf", 0.8634, 0.6965, 0.4751], ["O", 0.9511, 0.8524, 0.5433], ["O", 0.5296, 0.0986, 0.6512], ["N", 0.0954, 0.5048, 0.8459], ["Hf", 0.0202, 0.9285, 0.3852], ["Hf", 0.3488, 0.8371, 0.3969], ["O", 0.7265, 0.6562, 0.6238], ["Hf", 0.4811, 0.6504, 0.682], ["O", 0.0337, 0.0612, 0.5342], ["N", 0.7466, 0.8741, 0.1511], ["Hf", 0.1759, 0.0205, 0.1641], ["O", 0.8526, 0.0459, 0.3879], ["O", 0.7754, 0.1891, 0.6168], ["O", 0.4177, 0.2489, 0.5218], ["O", 0.5573, 0.5839, 0.2508], ["Hf", 0.1355, 0.9422, 0.6382], ["Hf", 0.2158, 0.1422, 0.9298], ["O", 0.6389, 0.08, 0.2643], ["O", 0.9587, 0.6113, 0.6234], ["N", 0.15, 0.2203, 0.0994], ["O", 0.462, 0.3001, 0.7526], ["O", 0.4524, 0.9947, 0.4311], ["Hf", 0.9616, 0.5159, 0.9724], ["O", 0.1741, 0.2385, 0.5846], ["O", 0.847, 0.0926, 0.9485], ["Hf", 0.969, 0.2216, 0.0429], ["Hf", 0.7382, 0.0437, 0.0858], ["O", 0.3077, 0.9977, 0.0326], ["O", 0.567, 0.0628, 0.0304], ["O", 0.5781, 0.3434, 0.9941], ["O", 0.1531, 0.0208, 0.7985], ["N", 0.6993, 0.9223, 0.5313], ["O", 0.3059, 0.8916, 0.2325], ["O", 0.9834, 0.5958, 0.3619], ["O", 0.535, 0.5542, 0.8225], ["Hf", 0.0938, 0.2237, 0.4248], ["O", 0.2033, 0.3242, 0.3323], ["Hf", 0.4545, 0.9581, 0.1454], ["Hf", 0.8762, 0.4813, 0.2722], ["O", 0.6278, 0.5664, 0.0412], ["Hf", 0.5275, 0.9265, 0.5951], ["N", 0.4718, 0.7642, 0.5272], ["Hf", 0.3016, 0.2933, 0.1703], ["O", 0.6974, 0.7177, 0.3859], ["O", 0.2458, 0.2714, 0.7979], ["O", 0.8182, 0.5807, 0.8755], ["Hf", 0.1209, 0.6299, 0.7203], ["O", 0.0307, 0.2303, 0.8671], ["O", 0.4744, 0.3148, 0.2654], ["Hf", 0.1048, 0.3549, 0.7202], ["O", 0.5381, 0.8417, 0.2723], ["O", 0.3102, 0.986, 0.6258], ["O", 0.9588, 0.4046, 0.1247], ["O", 0.8824, 0.8192, 0.3343], ["O", 0.5192, 0.5152, 0.5602], ["O", 0.8126, 0.6295, 0.176], ["O", 0.0786, 0.8121, 0.7577], ["Hf", 0.482, 0.1696, 0.3755], ["O", 0.0581, 0.8809, 0.2144], ["O", 0.3852, 0.0821, 0.8335], ["Hf", 0.9922, 0.9583, 0.8862], ["O", 0.6671, 0.1855, 0.8161], ["O", 0.932, 0.2995, 0.3696], ["O", 0.5381, 0.8177, 0.7458], ["Sr", 0.3618, 0.8618, 0.8715], ["O", 0.3616, 0.6595, 0.364], ["O", 0.3662, 0.4563, 0.1131], ["Hf", 0.8401, 0.024, 0.5715], ["O", 0.8387, 0.3474, 0.9333]]}, "run_times": ["r²SCAN and HSE06 on the channel's crystal in our DFT code (8 atoms): 8 s on 16 vCPUs (Intel Xeon).", "melt, quench and vibrations of the glass with PET-MAD, 6 runs (101 atoms): 3,575 to 3,692 s each on 4 vCPUs (AMD EPYC).", "r²SCAN relaxation of the glass in our DFT code, 6 runs (101 atoms): 196 to 659 s each on 16 vCPUs (AMD EPYC, Intel Xeon).", "levels of the glass in our DFT code, once with HSE06 and twice with dielectric-dependent PBE0, 6 runs (101 atoms): 480 to 1,556 s each on 16 vCPUs (AMD EPYC, Intel Xeon).", "melt and quench of the insulator on the channel with PET-MAD, 10 runs (275 atoms): 1,076 to 1,880 s each on 16 vCPUs (AMD EPYC).", "r²SCAN relaxation of the stack in our DFT code, 10 runs (371 atoms): 205 to 982 s each on 16 vCPUs (AMD EPYC, Intel Xeon)."]}